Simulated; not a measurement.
{"formula": "NaPO3NH3", "space_group": "P6_3", "property": "point defect", "of": {"defect": "C on O's site"}, "method": {"name": "HSE06 supercell at one k-point, with the atoms held where r²SCAN left them after a search in PBEsol, and corrected for its size", "program": "VASP 6.6.1, with our DFT code for the band gap and the permittivities, and pydefect 0.10.1 for the correction"}, "notes": ["Charges from +4 to −2 were calculated, in a supercell of 108 atoms whose images lie 9.9 Å apart. There, at one mean-value k-point, away from Γ, VASP relaxed 23 defect structures with PBEsol, and then, with r²SCAN, the best at each charge that the defect held. A relaxation stops, often at its first step in the second functional, once it is predicted to gain under 4 meV more in the first or 8 meV in the second, and that gain is counted. One that runs out of steps may have up to 50 meV left. The size correction (after Kumagai and Oba) uses a static permittivity of 4.4 to 5.6 by axis.", "The remaining notes are on the crystal's structure and ground state.", "The gap in r²SCAN is typically 20 to 30% too narrow, by our tests."], "caution": "Some of these results are doubtful; see the notes after them.", "values": {"host_band_gap_eV": 7.06, "stable_charges": null, "transition_levels": [{"charges": "+4/+1", "above_valence_band_eV": null, "below_conduction_band_eV": null}, {"charges": "+1/0", "above_valence_band_eV": 2.29, "below_conduction_band_eV": 4.78}, {"charges": "0/-1", "above_valence_band_eV": 5.57, "below_conduction_band_eV": 1.49}, {"charges": "-1/-2", "above_valence_band_eV": 5.61, "below_conduction_band_eV": 1.45}]}, "structure": {"cell": {"a": 5.743, "c": 5.995}, "sites": [["Na", "2a", 0, 0, 0], ["P", "2b", "1/3", "2/3", 0.1901], ["O", "6c", 0.1495, 0.3739, 0.2485], ["N", "2b", "1/3", "2/3", 0.8923], ["H", "6c", 0.1549, 0.6473, 0.8314]], "relaxed_in": "r²SCAN", "starting_structure": "a calculated one from the Materials Project"}, "ground_state": {"method": "r²SCAN", "program": "our DFT code", "energy_above_hull_meV_per_atom": 0, "magnetic_order": "none"}, "notes_on_the_results": {"notes": ["VASP then ran HSE06 on seven of the defect's structures and on the perfect cell, with the atoms held. Those are the states that were stable in r²SCAN or might become so, and the hybrid hasn't tested any other charge. The valence-band top is the perfect cell's highest level, moved by r²SCAN's step from its k-point to the true top, and the gap of 7.1 eV is HSE06's by our DFT code.", "The study in r²SCAN has these doubts. The closed shell at a charge of +2 came out unstable beside a stable open one, from whose structure it wasn't started. So a lower form or spin of it may have been missed, and its energy and levels aren't settled. The hybrid ran only on its structures, so a level beside a charge of +2 isn't settled here either.", "As the Fermi level rises through the gap, the defect's charge seems to go from +4 to +1, then 0, then −1, then −2. (+4/+1) isn't settled, and came out 1.38 eV above the valence-band top and 5.69 eV below the conduction-band bottom. It takes more than one electron at once (negative U), and there the charge +3 lies 1.46 eV higher and +2 lies 0.76 eV higher. (+1/0) lies 2.29 eV above the valence-band top and 4.78 eV below the conduction-band bottom. (0/−1) lies 5.57 eV above the valence-band top and 1.49 eV below the conduction-band bottom. (−1/−2) lies 5.61 eV above the valence-band top and 1.45 eV below the conduction-band bottom.", "Counting from the valence-band top, the study from r²SCAN's energies, in the same gap, has (+4/+1) at 1.26 eV; (+1/0) at 2.36 eV; (0/−1) at 5.25 eV; (−1/−2) at 5.61 eV. Not all of that study's levels are settled.", "At a charge of −2, it has 1 H at 1.09 Å and 1 P at 1.60 Å, where O had 1 P at 1.51 Å and 1 H at 1.76 Å, and lies 0.3 Å off the site. At a charge of −1, with one unpaired electron and 75% of the atoms' spin on one C, it has 1 H at 1.09 Å and 1 P at 1.69 Å, where O had 1 P at 1.51 Å and 1 H at 1.76 Å, and one H atom has moved 1.7 Å off its site. At a charge of 0, it has 1 H at 1.09 Å and 1 P at 1.71 Å, where O had 1 P at 1.51 Å and 1 H at 1.76 Å, and lies 0.7 Å off the site, and one H atom has moved 1.9 Å off its site. At a charge of +1, with one unpaired electron and 76% of the atoms' spin on one C, it has 1 H at 1.09 Å and 1 P at 1.78 Å, where O had 1 P at 1.51 Å and 1 H at 1.76 Å, and lies 0.9 Å off the site, and one H atom has moved 1.7 Å off its site. At a charge of +4, it has 1 O at 1.14 Å, where O had 1 P at 1.51 Å and 1 H at 1.76 Å (of which 1 P is now 3.66 Å away and 1 H is now 2.28 Å away), and lies 1.1 Å off the site, and one P atom has moved 2.6 Å away from the defect's site.", "No charge more positive than +4 was calculated, though it may reach one, so a level may be missing. Only the nearest neighbours are listed, so longer bonds may be left out.", "The charge −1 is stable by only 0.02 eV, which is within this method's error, so it may not be stable at all. HSE06 often makes so wide a gap too narrow, by a few tenths of an eV or, in the widest, by over 2 eV, so levels may lie further from one edge or both than is given, and one just inside the true gap may be missed."], "on_the_method": {"known_error": "Only two deep acceptors' levels were checked, which were 0.06 and 0.13 eV deeper than measured."}}, "run_times": {"this_property": ["Our DFT code, r²SCAN single point (18 atoms, 4×4×4 k-mesh): 7 s on 4 vCPUs (AMD EPYC).", "Our DFT code, HSE06 single point (18 atoms, 4×4×4 k-mesh): 22 s on 16 vCPUs (AMD EPYC).", "Our DFT code, r²SCAN single point with band energies (18 atoms, 5×5×5 k-mesh, bands at 4 k-points): 12 s on 4 vCPUs (AMD EPYC).", "Our DFT code, r²SCAN DFPT Γ-point phonons, permittivity and Born charges with their ground state (18 atoms, 4×4×4 k-mesh, further k-points of its own for the field's response): 21 s on 16 vCPUs (AMD EPYC).", "pydefect, finite-size charge corrections, 36 runs: 2 to 4 s each on 4 vCPUs, summing to 98 s.", "Its runs, timed or not, include those on the perfect crystal, and the semilocal search for the defect's structures."]}}